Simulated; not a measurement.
{"formula": "Ag3VSe3S", "space_group": "R3m", "property": "point defect", "of": {"defect": "V vacancy"}, "method": {"name": "DD-RSH-CAM supercell at one k-point, with the atoms held where r²SCAN+rVV10 left them after a search in PBEsol, and corrected for its size", "program": "VASP 6.6.1, with our DFT code for the band gap and the permittivities, and pydefect 0.10.1 for the correction"}, "notes": ["Charges from +1 to −5 were calculated, in a supercell of 48 atoms whose images lie 10.3 Å apart. There, at one mean-value k-point, away from Γ, VASP relaxed 49 defect structures with PBEsol, and then, with r²SCAN+rVV10, the best at each charge that the defect held. A relaxation stops, often at its first step in the second functional, once it is predicted to gain under 4 meV more in the first or 8 meV in the second, and that gain is counted. One that runs out of steps may have up to 50 meV left. The size correction (after Kumagai and Oba) uses a static permittivity of 6.5 to 6.9 by axis.", "Only the nearest neighbours are listed, so longer bonds may be left out.", "The remaining notes are on the crystal's structure and ground state.", "r²SCAN+rVV10 puts Cu's and Ag's filled d levels too high, so such a compound's gap is typically 0.6 to 1.1 eV too narrow, and can close."], "caution": "Some of these results are doubtful; see the notes after them.", "structure": {"cell": {"a": 8.378, "c": 10.852}, "sites": [["Ag", "9b", 0.1674, 0.8326, 0], ["V", "3a", 0, 0, 0.1655], ["Se", "9b", 0.1562, 0.8438, 0.2374], ["S", "3a", 0, 0, 0.9614]], "relaxed_in": "r²SCAN+rVV10", "starting_structure": "a calculated one from the Open Quantum Materials Database"}, "values": {"host_band_gap_eV": 2.26, "stable_charges": null, "transition_levels": [{"charges": "0/-4", "above_valence_band_eV": null, "below_conduction_band_eV": null}]}, "ground_state": {"method": "r²SCAN+rVV10", "program": "our DFT code", "energy_above_hull_meV_per_atom": 92, "magnetic_order": "none"}, "notes_on_the_results": {"notes": ["VASP then ran DD-RSH-CAM on seven of the defect's structures and on the perfect cell, with the atoms held. Those are the states that were stable in r²SCAN or might become so, and the hybrid hasn't tested any other charge. The valence-band top is the perfect cell's highest level, moved by r²SCAN's step from its k-point to the true top, and the gap of 2.3 eV is DD-RSH-CAM's by our DFT code. DD-RSH-CAM's share of exact exchange falls from 100% at short range to 16% at long range, which is the inverse of the crystal's electronic permittivity, and is half way between at 0.4 Å. Where a band edge is made of d levels whose shell isn't full, DD-RSH-CAM's gap can be far too wide: by 1 to 3 eV in the monoxides from MnO to NiO (Liu et al., 2020, J. Phys.: Condens. Matter 32, 015502). In our tests it is 0.7 eV too wide in TiO₂, whose shell is empty, and in LiCoO₂, whose cobalt has no moment, it is 6.5 eV where HSE06 gives 4.2.", "The study in r²SCAN has these doubts. At a charge of −3 the search missed a lower structure, that of the next charge, so its energy and levels aren't settled. That charge may be the lowest in mid-gap, so the energy there isn't settled. The closed shell at a charge of −5 didn't come out stable, but may be, since in r²SCAN the size correction and the valence-band top's move to HSE06's come to over two thirds of its level's height. The hybrid ran only on its structures, so a level beside a charge of −3 isn't settled here either.", "As the Fermi level rises through the gap, the defect's charge seems to go from 0 to −4. (0/−4) isn't settled: at a charge of −3, a further hole may well be held like the one before it, but this method can't show by how much. Whatever that state's energy, the charges −2 and −4 cross 1.34 eV above the valence-band top and 0.92 eV below the conduction-band bottom. The charge of 0 may not be stable at all, since the state at a charge of −3 may lie lower. No positive state was found to be stable in the gap (though the crossing (+1/0) lies only 0.38 eV inside the valence band).", "Counting from the valence-band top, the study from r²SCAN+rVV10's energies, in HSE06's gap of 1.5 eV, has (+1/−1) at 0.45 eV; (−1/−2) at 1.05 eV; (−2/−4) at 1.12 eV. That puts (+1/−1) 1.10 eV, (−1/−2) 0.50 eV and (−2/−4) 0.43 eV below HSE06's conduction-band bottom. Not all of that study's levels are settled.", "At a charge of −4, with one unpaired electron and 59% of the atoms' spin on five V, its nearest S (at first 2.21 Å away) moves about 0.75 Å outwards, and its 3 nearest Se (at first 2.40 Å away) move about 0.65 Å outwards. At a charge of 0, with one unpaired electron and 60% of the atoms' spin on four V, one Ag atom nearby moves 3.0 Å away from the site, and then has 5 Se at 2.65 to 3.20 Å, 2 Ag at 2.80 to 2.87 Å and 1 V at 3.11 Å, while one other Ag atom moves 2.1 Å, and 4 atoms have between them formed 2 S–Se bonds of 2.20 to 2.23 Å and 1 Se–Se bond of 2.43 Å.", "At a charge of −2, DD-RSH-CAM leaves a force of 1.7 eV/Å, net of any in the perfect cell, on an atom of a localised state that misses being stable by 0.40 eV, so that state might gain up to some tenths of an eV by relaxing.", "At a charge of −3 or above, the vacancy's holes can bond the anions around it in many ways. So further starting structures brought those anions together, or moved one towards the empty site. The most promising new structures, if any, were also relaxed in r²SCAN+rVV10, and count where it finds them clearly lower. A still lower one isn't ruled out. At a charge of 0 and −4 the host's own atoms have taken moments in the hybrid, which the runs without spin lack. That can make it far too stable, so these levels and energies can't be trusted.", "These further numbers aren't settled. By DD-RSH-CAM's own states, at +1, 0, −1, −2, −3, −4 and −5, (−3/−4) lies 0.00 eV inside the valence band, and (0/−4) lies 0.72 eV below the conduction-band bottom."], "on_the_method": {"known_error": "This sort of defect wasn't checked systematically, but donors' levels deeper than 0.1 eV were 0.4 eV from measured ones on average, and anion vacancies' 0.2 eV."}}, "run_times": {"this_property": ["Our DFT code, r²SCAN DFPT permittivity and Born charges with their ground state (8 atoms, 108 k-points, further k-points of its own for the field's response): 18 s on 16 vCPUs (AMD EPYC).", "Our DFT code, RPA@r²SCAN dielectric matrix at one q-point with its ground state (8 atoms, 4 k-points, 917 empty bands, 150 eV screening cutoff): 10 s on 16 vCPUs (AMD EPYC).", "Our DFT code, DD-RSH-CAM single point (8 atoms, 80 k-points): 47 s on 16 vCPUs (AMD EPYC).", "Our DFT code, DD-RSH-CAM's screened stand-in single point with band energies (8 atoms, 80 k-points, bands at 3 k-points): 77 s on 16 vCPUs (AMD EPYC).", "Our DFT code, r²SCAN single point, 2 runs (8 atoms): 10 s (54 k-points) and 15 s (196 k-points) on 4 vCPUs (AMD EPYC).", "Our DFT code, r²SCAN single point with band energies, 3 runs (8 atoms, 108 k-points): from 9 s (bands at 8 k-points) to 44 s (bands at 26 k-points) on 4 vCPUs, summing to 85 s.", "Our DFT code, HSE06 single point with band energies (8 atoms, 80 k-points, bands at 3 k-points): 2.4 min on 16 vCPUs (Intel Xeon).", "Our DFT code, r²SCAN single point with band energies (8 atoms, 108 k-points, bands at 4 k-points): 11 s on 4 vCPUs (Intel Xeon).", "Our DFT code, r²SCAN DFPT Γ-point phonons, permittivity and Born charges with their ground state (8 atoms, 108 k-points, further k-points of its own for the field's response): 53 s on 16 vCPUs (Intel Xeon).", "pydefect, finite-size charge corrections, 61 runs: 2 to 4 s each on 4 vCPUs (AMD EPYC), summing to 2.6 min.", "Its runs, timed or not, include those on the perfect crystal, and the semilocal search for the defect's structures."]}}